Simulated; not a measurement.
{"formula": "HfTa3Cr8", "space_group": "P3m1", "property": "plasma frequency and Fermi velocity", "method": {"name": "r²SCAN", "program": "The DFT code and BoltzTraP2 26.3.1", "known_error": "In our tests on 28 metals, its plasma frequencies missed the measured ones by 13% in the median and were mostly too high, most of all in the magnets Fe and FeSn, at 1.7 and 2.6 times the measured."}, "notes": ["BoltzTraP2 interpolated the bands from 348 irreducible k-points. The sums over the Fermi surface are at 300 K, without spin–orbit coupling. The plasma frequency is Drude's, unscreened. All electrons are taken to have one mean free path λ, which isn't calculated. Correlations that make electrons heavier are left out.", "The remaining notes are on the crystal's structure and ground state.", "r²SCAN puts the magnetic metals Cr, Fe and Co too low in energy beside many of their compounds, so one that has been made can seem unstable, most of all where that element is among its competing phases."], "structure": {"cell": {"a": 4.896, "c": 8.038}, "sites": [["Hf", "1a", 0, 0, 0], ["Ta", "1a", 0, 0, 0.3807], ["Ta", "1b", "1/3", "2/3", 0.4993], ["Ta", "1b", "1/3", "2/3", 0.8763], ["Cr", "1c", "2/3", "1/3", 0.4398], ["Cr", "1c", "2/3", "1/3", 0.9378], ["Cr", "3d", 0.4973, 0.5027, 0.1915], ["Cr", "3d", 0.836, 0.164, 0.6866]], "relaxed_in": "r²SCAN", "starting_structure": "a calculated one from the Alexandria database"}, "values": {"plasma_frequency_eV": 2.92, "rms_fermi_velocity_1e5_m_per_s": 2.66, "resistivity_times_mean_free_path_1e-16_ohm_m2": 16.7, "lowest_plasma_frequency_eV": 2.83, "highest_plasma_frequency_eV": 2.97, "resistivity_times_mean_free_path_along_best_axis_1e-16_ohm_m2": 15.1, "resistivity_times_mean_free_path_along_worst_axis_1e-16_ohm_m2": 17.7}, "ground_state": {"method": "r²SCAN", "program": "dft", "energy_above_hull_meV_per_atom": 78, "magnetic_order": "none"}, "notes_on_the_results": {"notes": ["The plasma frequency is 2.97 eV in the ab plane and 2.83 along c, with a root mean square of 2.92. On their own k-mesh, these sums have 0.64 states per eV and atom at the Fermi level.", "The resistivity times λ is 17.7 × 10⁻¹⁶ Ω m² in the ab plane and 15.1 along c, with a harmonic mean of 16.7."]}, "run_times": {"this_property": ["r²SCAN single point with band energies (12 atoms, 320 k-points, bands at 54 k-points): 30 s on 4 vCPUs (AMD EPYC).", "r²SCAN single point with band energies, 4 runs (12 atoms, 320 k-points): from 15 s (bands at 161 k-points) to 33 s (bands at 320 k-points) on 16 vCPUs (AMD EPYC), summing to 1.8 min.", "BoltzTraP2, band interpolation and Boltzmann transport, 3 runs (12 atoms, 10 bands): from 5 s (54 irreducible k-points) to 6 s (348 irreducible k-points) on 4 vCPUs (Intel Xeon), summing to 17 s.", "Together these used 31 vCPU-minutes."]}}